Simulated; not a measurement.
{"formula": "Cu2RuO5", "space_group": "P4mm", "property": "band gap and magnetic moments under pressure", "method": {"name": "r²SCAN+rVV10, from cells of slightly less and more volume with the shape and atoms relaxed, at 0 K", "program": "dft", "known_error": "In our tests of r²SCAN on nine mostly stiff crystals without moments, the gap's dE/d ln V was on average 1.0 eV from the measured one and its dE/dP 7 meV per GPa, though a soft crystal's error per GPa can be many times that, and those tests say nothing of a magnet's slopes."}, "notes": ["Its molecules, chains or layers are only weakly bound to one another, so the modulus, and any slope per GPa, is rough.", "The remaining notes are on the crystal's structure and ground state.", "r²SCAN binds monovalent Cu in oxides too weakly against divalent Cu and the metal, by about 0.1 eV for each Cu atom in our test against measurement. So it makes Cu₂O unstable against CuO and Cu, though the real one is stable.", "Without a U, the gap in r²SCAN+rVV10 of a compound with moments on an open d shell can be several times too narrow.", "r²SCAN+rVV10 can choose the wrong magnetic order, or give one to a crystal that really has none."], "caution": "Some of these results are doubtful; see the notes after them.", "structure": {"cell": {"a": 5.375, "c": 4.867}, "sites": [["Cu", "2c", 0.5, 0, 0], ["Ru", "1a", 0, 0, 0.1896], ["O", "1a", 0, 0, 0.5296], ["O", "4d", 0.2285, 0.2285, 0.0364]], "relaxed_in": "r²SCAN+rVV10", "starting_structure": "a calculated one from the Alexandria database"}, "values": {"gap_slope_with_pressure_meV_per_GPa": -0.9, "gap_slope_with_log_volume_eV": 0.01, "least_direct_gap_slope_with_log_volume_eV": -0.03, "log_moment_slope_with_log_volume": 0.03, "hydrostatic_bulk_modulus_GPa": 16.3}, "ground_state": {"method": "r²SCAN+rVV10", "program": "dft", "energy_above_hull_meV_per_atom": 179, "band_gap_eV": 0.67, "magnetic_order": "antiferromagnetic"}, "notes_on_the_results": {"notes": ["With 2% less and more volume (steps of 0.02 in ln V), and the shape and atoms relaxed, in the same magnetic order, the pressure changes by +0.36 and −0.29 GPa, which is a bulk modulus of 16.3 GPa. Each 1% of volume changes a by 0.05% and c by 0.90%.", "The r²SCAN+rVV10 gap changes by 0 meV when squeezed and by 0 meV when stretched, so dE/d ln V is 0.01 eV and dE/dP is −0.9 meV per GPa.", "The least direct gap changes by −1 meV when squeezed and by −2 meV when stretched, so its dE/d ln V is −0.03 eV and its dE/dP is 1.7 meV per GPa. The two sides differ, so that slope is rough.", "The integral of the spin density's size, which is 0.19 μB per atom, changes by −0.07% when squeezed and by +0.07% when stretched, so d ln m/d ln V is 0.03.", "Its elastic constants didn't settle whether the structure is mechanically stable, and these results are for it with its symmetry kept.", "A slope of under 1 eV in the volume is within the method's error, so even its sign is unsure.", "The remaining notes are on the crystal's structure and ground state.", "The crystal's relaxation began in space group Cm with 8 atoms in the primitive cell, and ended within 0.03 Å of the higher symmetry of space group P4mm."]}, "run_times": {"this_property": ["r²SCAN+rVV10 relaxation in a fixed cell, 11 runs (8 atoms, 250 k-points, spin-polarised): from 27 s (1 step) to 57 s (5 steps) on 16 vCPUs (AMD EPYC), summing to 7.8 min.", "r²SCAN+rVV10 single point with band energies, 3 runs (8 atoms, 250 k-points, bands at 71 k-points, spin-polarised): 20 to 26 s each on 16 vCPUs (AMD EPYC), summing to 67 s.", "Together these used 2.4 vCPU-hours."]}}